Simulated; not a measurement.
{"case": "Sn in place of Ga or In at the interface of In₀.₂₅Ga₀.₇₅N on GaN(0001)", "method": "The results below are calculated by density functional theory, and not measured. Each follows the name of its functional. The learned potential PET-MAD relaxed 100 starting structures. From its lowest and displacements of the best, r²SCAN in our DFT code (PAW, 500 eV, Gaussian smearing of 0.1 eV) relaxed 22 to 0.02 eV/Å on a shifted 4×4 k-mesh, and gave the listed sites' values on 10×10. The cell keeps the clean superlattice's size. HSE06, also in our DFT code, ran on the whole cell at r²SCAN's structures. Its value is its difference from r²SCAN on 4×4, added to r²SCAN's. Taking that on 3×3 instead moves the energies and shifts that are given by up to 0.01 eV. Band edges are the bulk crystal's in the same functional, placed in the cell by the potential at its atoms. For the lower density, only each region's lowest site, and any undistorted rival of a distorted one, were relaxed again by r²SCAN in a wider cell, with spin where they had it and values on 5×5. The meshes leave a change of under about 0.03 eV between the densities unresolved. A site has spin only where a moment is given. Nothing has spin–orbit coupling.", "check_against_measurements": "Eight partition energies, of B, P and As between Si or Ge and SiGe and of Be and Zn at junctions on GaAs and InP, were compared with values worked out from measured concentrations, after scaling to the measured alloy where that differed. r²SCAN had the preferred side right in all eight and missed them by 0.05 eV (root mean square), and HSE06 by 0.07 eV, against 0.12 eV for guessing no preference. Arsenic was tested only against Ge, and the values on Si are means over two ordered alloys, of which that with 25% Ge gave P no preference. No measurement tested the segregation energies to the interface itself, the shifts, the offsets, any interstitial, any other dopant or host, or any other sort of junction.", "numerical_checks": "In 13 cases at such junctions, r²SCAN single points in VASP came within 0.02 eV of our DFT code's for one segregation energy each and any shift, and a finer k-mesh moved those by up to 0.02 eV. A longer search found no lower site for that energy. In eight more, with Li, Na, Cu, Br, Tl, Pb, Sc and Cd, r²SCAN in VASP came within 0.03 eV.", "limits": "This is one ordered interface at 0 K, with one dopant atom in each cell. It has no steps, dislocations, vacancies, clusters or second phases, which can dominate a real sample, and nothing tests whether so much of the dopant would dissolve.", "interface": "Calculated figures here are r²SCAN's, unless another method is named. The cell is a coherent (0001) superlattice of 23 Å of GaN and 24 Å of In₀.₂₅Ga₀.₇₅N, in the wurtzite structure, at r²SCAN's lattice constant of GaN (a = 3.183 Å). The In₀.₂₅Ga₀.₇₅N is compressed by 2.8% in the plane. The In₀.₂₅Ga₀.₇₅N is an ordered stand-in for the random alloy, in which every N has one In and three Ga neighbours. The two interfaces have opposite polarisation charges, and the doped one, in the cell's middle, has the In₀.₂₅Ga₀.₇₅N on the Ga-polar face. In the clean cell no carriers screen those charges, so an electron's energy changes by +0.24 eV/nm upwards through the GaN and by −0.24 through the In₀.₂₅Ga₀.₇₅N. These fields depend on the layers' thicknesses, and a dopant's carriers can screen them. The atoms and the period were relaxed in r²SCAN from the ideal lattice's sites. No intermixed or stepped interface was tried, and there are no dislocations.", "definitions": "The segregation energy is that of the cell with Sn on the lowest site found at the interface, less that with it on the lowest found in one side's interior, both in place of Ga or In. It is negative where the dopant prefers the interface, which reaches from about 3.8 Å under the boundary to 2.7 Å over it. The boundary is the height at which GaN, below, meets In₀.₂₅Ga₀.₇₅N. The energies in sites count from that lowest site at the interface. Every cell is neutral and has one dopant, so in an interior too the dopants form a sheet. Its carriers can pass to the other side, 1 to 2 nm away, so that reference isn't a bulk crystal's at a set Fermi level. The shift is the rise that the dopant gives to the bands of In₀.₂₅Ga₀.₇₅N against those of GaN, from the electrostatic potential at each side's deep atoms, followed along its slope to the boundary. Only one of the cell's two interfaces is doped. An offset is the edge of In₀.₂₅Ga₀.₇₅N less that of GaN. Sites that replace different atoms are compared at the chemical potentials that the crystals GaN and InGa₃N₄ set. It wasn't tried in place of N or as an interstitial, where it may lie lower.", "warnings": ["Some of these results are doubtful; see the notes after them."], "dopant_density_in_1e14_per_cm2": 2.85, "segregation_energy_eV": {"from the interior of GaN": {"r2SCAN": -0.29, "HSE06": -0.27}, "from the interior of In₀.₂₅Ga₀.₇₅N": {"r2SCAN": -0.02, "HSE06": -0.01}}, "band_offset_shift_eV": {"r2SCAN": null, "HSE06": null}, "lowest_site_at_the_interface": {"relaxed_in": "r2SCAN", "place": "the second atomic layer of In₀.₂₅Ga₀.₇₅N", "sort": "in place of In", "height_over_the_boundary_A": 1.7, "neighbours": "4 N at 2.06 to 2.09 Å", "replaces_atom": 79}, "partition_energy_eV": {"inside In₀.₂₅Ga₀.₇₅N less inside GaN": {"r2SCAN": -0.26, "HSE06": -0.26}}, "band_offsets_eV": {"r2SCAN": {"clean": {"valence": 0.21, "conduction": -0.57}}, "HSE06": {"clean": {"valence": 0.21, "conduction": -0.6}}}, "at_a_lower_density_in_r2SCAN": {"dopant_density_in_1e14_per_cm2": 0.95, "segregation_energy_eV": {"from the interior of GaN": -0.34, "from the interior of In₀.₂₅Ga₀.₇₅N": -0.09}, "band_offset_shift_eV": null, "neighbours_at_the_interface": "4 N at 2.03 to 2.07 Å"}, "sites": [{"relaxed_in": "r2SCAN", "place": "the interior of GaN", "sort": "in place of Ga", "height_over_the_boundary_A": -11.3, "neighbours": "4 N at 2.05 to 2.07 Å", "replaces_atom": 37, "counts_as_the_interface": false, "energy_eV": {"r2SCAN": 0.29, "HSE06": 0.27}}, {"relaxed_in": "r2SCAN", "place": "the fifth atomic layer of GaN", "sort": "in place of Ga", "height_over_the_boundary_A": -6.2, "neighbours": "4 N at 2.05 to 2.07 Å", "replaces_atom": 53, "counts_as_the_interface": false, "energy_eV": {"r2SCAN": 0.23}}, {"relaxed_in": "r2SCAN", "place": "the third atomic layer of GaN", "sort": "in place of Ga", "height_over_the_boundary_A": -3.6, "neighbours": "4 N at 2.05 to 2.07 Å", "replaces_atom": 63, "counts_as_the_interface": true, "energy_eV": {"r2SCAN": 0.17}, "band_offset_shift_eV": {"r2SCAN": null}}, {"relaxed_in": "r2SCAN", "place": "the first atomic layer of GaN", "sort": "in place of Ga", "height_over_the_boundary_A": -1.0, "neighbours": "4 N at 2.04 to 2.05 Å", "replaces_atom": 69, "counts_as_the_interface": true, "energy_eV": {"r2SCAN": 0.11}, "band_offset_shift_eV": {"r2SCAN": null}}, {"relaxed_in": "r2SCAN", "place": "the first atomic layer of GaN", "sort": "in place of Ga", "height_over_the_boundary_A": -0.9, "neighbours": "4 N at 2.05 to 2.08 Å", "replaces_atom": 71, "counts_as_the_interface": true, "energy_eV": {"r2SCAN": 0.02, "HSE06": 0.01}, "band_offset_shift_eV": {"r2SCAN": null, "HSE06": null}}, {"relaxed_in": "r2SCAN", "place": "the second atomic layer of In₀.₂₅Ga₀.₇₅N", "sort": "in place of Ga", "height_over_the_boundary_A": 1.7, "neighbours": "4 N at 2.03 to 2.06 Å", "replaces_atom": 77, "counts_as_the_interface": true, "energy_eV": {"r2SCAN": 0.04}, "band_offset_shift_eV": {"r2SCAN": null}}, {"relaxed_in": "r2SCAN", "place": "the second atomic layer of In₀.₂₅Ga₀.₇₅N", "sort": "in place of In", "height_over_the_boundary_A": 1.7, "neighbours": "4 N at 2.06 to 2.09 Å", "replaces_atom": 79, "counts_as_the_interface": true, "energy_eV": {"r2SCAN": 0.0, "HSE06": 0.0}, "band_offset_shift_eV": {"r2SCAN": null, "HSE06": null}}, {"relaxed_in": "r2SCAN", "place": "the interior of In₀.₂₅Ga₀.₇₅N", "sort": "in place of In", "height_over_the_boundary_A": 12.5, "neighbours": "4 N at 2.06 to 2.11 Å", "replaces_atom": 111, "counts_as_the_interface": false, "energy_eV": {"r2SCAN": 0.02, "HSE06": 0.01}}, {"relaxed_in": "r2SCAN", "place": "the interior of In₀.₂₅Ga₀.₇₅N", "sort": "in place of Ga", "height_over_the_boundary_A": 12.5, "neighbours": "4 N at 2.03 to 2.06 Å", "replaces_atom": 109, "counts_as_the_interface": false, "energy_eV": {"r2SCAN": 0.07}}], "change_in_an_electrons_potential_energy": {"about": "In r²SCAN, with the dopant on that lowest site: the median over the other atoms in slices of 4 Å, against the deep atoms of GaN.", "height_over_the_boundary_A": [-22, -18, -14, -10, -6, -2, 2, 6, 10, 14, 18, 22], "eV": [0.4, 0.28, 0.13, -0.06, -0.31, -0.65, -0.93, -0.26, 0.05, 0.33, 0.42, 0.45]}, "why_null": ["For r²SCAN's shift, HSE06's shift, the lower density's shift and a shift in sites: the doped cell has a partly filled band or bent bands, so that the shift depends on where it's read."], "structures": {"about": "Cartesian positions in Å, both relaxed in r²SCAN. The doped one has the lowest site at the interface, and began from PET-MAD's relaxed structure. Atoms count from 1.", "cell": [[6.3656, 0.0, 0.0], [-3.1828, 5.5127, 0.0], [0.0, 0.0, 47.6252]], "boundary_z": 23.07, "clean": ["N 0.000 1.827 0.677", "N -1.602 4.600 0.676", "N 3.183 1.838 0.812", "N 1.601 4.600 0.677", "Ga 1.579 0.912 1.369", "Ga 4.786 0.912 1.369", "Ga 0.000 3.675 1.312", "Ga 3.182 3.690 1.369", "N 1.584 0.915 3.312", "N 4.781 0.915 3.312", "N 0.000 3.676 3.276", "N 3.182 3.684 3.312", "Ga 0.000 1.843 3.950", "Ga -1.588 4.592 3.950", "Ga 3.183 1.838 3.939", "Ga 1.587 4.592 3.950", "N 0.000 1.841 5.897", "N -1.589 4.593 5.897", "N 3.182 1.838 5.890", "N 1.588 4.593 5.897", "Ga 1.592 0.920 6.538", "Ga 4.773 0.920 6.538", "Ga -0.001 3.676 6.546", "Ga 3.182 3.675 6.538", "N 1.591 0.919 8.487", "N 4.774 0.919 8.487", "N -0.001 3.676 8.492", "N 3.182 3.676 8.487", "Ga 0.000 1.838 9.133", "Ga -1.593 4.595 9.133", "Ga 3.182 1.838 9.132", "Ga 1.591 4.595 9.133", "N -0.001 1.838 11.081", "N -1.592 4.595 11.081", "N 3.182 1.838 11.080", "N 1.591 4.595 11.081", "Ga 1.591 0.919 11.726", "Ga 4.773 0.919 11.726", "Ga -0.001 3.676 11.726", "Ga 3.182 3.675 11.726", "N 1.591 0.919 13.674", "N 4.773 0.919 13.674", "N -0.001 3.676 13.675", "N 3.182 3.675 13.674", "Ga -0.001 1.837 14.319", "Ga -1.593 4.595 14.319", "Ga 3.182 1.838 14.320", "Ga 1.591 4.595 14.319", "N -0.002 1.837 16.267", "N -1.594 4.595 16.267", "N 3.181 1.838 16.268", "N 1.591 4.595 16.267", "Ga 1.590 0.919 16.914", "Ga 4.772 0.919 16.914", "Ga -0.002 3.676 16.907", "Ga 3.181 3.675 16.914", "N 1.590 0.919 18.863", "N 4.772 0.919 18.864", "N -0.002 3.675 18.853", "N 3.181 3.675 18.863", "Ga -0.002 1.843 19.503", "Ga -1.589 4.592 19.503", "Ga 3.181 1.838 19.513", "Ga 1.585 4.592 19.504", "N -0.002 1.847 21.450", "N -1.586 4.589 21.450", "N 3.181 1.838 21.468", "N 1.581 4.589 21.450", "Ga 1.579 0.913 22.090", "Ga 4.782 0.913 22.090", "Ga -0.002 3.675 22.125", "Ga 3.181 3.687 22.090", "N 1.507 0.871 24.020", "N 4.854 0.871 24.020", "N -0.002 3.675 24.101", "N 3.180 3.769 24.020", "Ga -0.002 1.816 24.722", "Ga -1.612 4.604 24.722", "In 3.181 1.837 24.815", "Ga 1.608 4.604 24.722", "N -0.002 1.739 26.676", "N -1.678 4.642 26.676", "N 3.181 1.837 26.949", "N 1.674 4.642 26.676", "Ga 1.552 0.896 27.436", "Ga 4.810 0.896 27.436", "In -0.002 3.674 27.480", "Ga 3.181 3.719 27.436", "N 1.494 0.863 29.384", "N 4.869 0.863 29.384", "N -0.001 3.674 29.625", "N 3.182 3.785 29.384", "Ga -0.001 1.798 30.142", "Ga -1.627 4.613 30.142", "In 3.182 1.837 30.155", "Ga 1.625 4.613 30.143", "N -0.001 1.730 32.087", "N -1.685 4.647 32.087", "N 3.182 1.837 32.310", "N 1.684 4.647 32.087", "Ga 1.559 0.900 32.838", "Ga 4.805 0.900 32.838", "In -0.001 3.675 32.864", "Ga 3.182 3.711 32.838", "N 1.499 0.866 34.784", "N 4.866 0.866 34.784", "N 0.000 3.675 35.015", "N 3.182 3.782 34.784", "Ga 0.000 1.800 35.537", "Ga -1.625 4.613 35.536", "In 3.183 1.838 35.562", "Ga 1.624 4.613 35.536", "N 0.000 1.731 37.482", "N -1.685 4.648 37.482", "N 3.183 1.838 37.712", "N 1.684 4.648 37.482", "Ga 1.559 0.901 38.235", "Ga 4.806 0.901 38.235", "In 0.000 3.676 38.259", "Ga 3.182 3.713 38.235", "N 1.500 0.867 40.180", "N 4.865 0.867 40.180", "N 0.000 3.676 40.410", "N 3.183 3.781 40.180", "Ga 0.000 1.800 40.930", "Ga -1.625 4.614 40.930", "In 3.183 1.839 40.966", "Ga 1.625 4.614 40.930", "N 0.000 1.730 42.874", "N -1.685 4.649 42.874", "N 3.183 1.838 43.121", "N 1.685 4.649 42.874", "Ga 1.553 0.898 43.634", "Ga 4.812 0.898 43.634", "In 0.000 3.676 43.645", "Ga 3.183 3.720 43.634", "N 1.487 0.859 45.581", "N 4.878 0.859 45.581", "N 0.000 3.676 45.788", "N 3.183 3.797 45.581", "Ga 0.000 1.813 46.339", "Ga -1.613 4.607 46.339", "In 3.183 1.838 46.310", "Ga 1.613 4.607 46.339"], "doped": ["N 0.006 1.825 0.717", "N -1.596 4.599 0.717", "N 3.188 1.837 0.852", "N 1.607 4.599 0.717", "Ga 1.585 0.911 1.402", "Ga 4.792 0.911 1.402", "Ga 0.006 3.674 1.344", "Ga 3.188 3.688 1.402", "N 1.590 0.914 3.350", "N 4.786 0.914 3.350", "N 0.005 3.674 3.314", "N 3.188 3.682 3.350", "Ga 0.005 1.842 3.979", "Ga -1.582 4.591 3.979", "Ga 3.188 1.837 3.967", "Ga 1.592 4.591 3.979", "N 0.005 1.840 5.932", "N -1.584 4.592 5.932", "N 3.188 1.837 5.925", "N 1.594 4.591 5.932", "Ga 1.598 0.918 6.561", "Ga 4.779 0.918 6.561", "Ga 0.005 3.674 6.570", "Ga 3.188 3.673 6.561", "N 1.596 0.918 8.518", "N 4.779 0.918 8.518", "N 0.005 3.674 8.523", "N 3.188 3.674 8.518", "Ga 0.005 1.836 9.151", "Ga -1.587 4.593 9.151", "Ga 3.188 1.836 9.150", "Ga 1.597 4.593 9.151", "N 0.004 1.836 11.108", "N -1.587 4.593 11.108", "N 3.187 1.836 11.108", "N 1.596 4.593 11.108", "Ga 1.596 0.918 11.738", "Ga 4.779 0.918 11.738", "Ga 0.004 3.674 11.738", "Ga 3.187 3.674 11.738", "N 1.596 0.918 13.697", "N 4.778 0.918 13.697", "N 0.004 3.674 13.697", "N 3.187 3.674 13.697", "Ga 0.004 1.836 14.324", "Ga -1.588 4.593 14.324", "Ga 3.187 1.836 14.325", "Ga 1.596 4.593 14.324", "N 0.004 1.835 16.286", "N -1.589 4.593 16.285", "N 3.187 1.836 16.287", "N 1.596 4.593 16.286", "Ga 1.595 0.918 16.912", "Ga 4.778 0.918 16.913", "Ga 0.004 3.674 16.906", "Ga 3.187 3.674 16.912", "N 1.595 0.918 18.879", "N 4.777 0.918 18.879", "N 0.003 3.674 18.866", "N 3.186 3.674 18.878", "Ga 0.004 1.842 19.495", "Ga -1.583 4.590 19.495", "Ga 3.186 1.837 19.501", "Ga 1.590 4.590 19.495", "N 0.004 1.846 21.462", "N -1.580 4.588 21.463", "N 3.186 1.836 21.480", "N 1.587 4.588 21.463", "Ga 1.584 0.911 22.068", "Ga 4.789 0.911 22.067", "Ga 0.004 3.674 22.123", "Ga 3.186 3.687 22.068", "N 1.536 0.884 24.039", "N 4.839 0.884 24.038", "N 0.004 3.674 24.104", "N 3.187 3.742 24.039", "Ga 0.004 1.834 24.761", "Ga -1.590 4.594 24.761", "Sn 3.187 1.836 24.810", "Ga 1.599 4.595 24.760", "N 0.004 1.743 26.688", "N -1.670 4.641 26.688", "N 3.186 1.838 26.896", "N 1.676 4.641 26.688", "Ga 1.549 0.892 27.471", "Ga 4.824 0.892 27.470", "In 0.004 3.675 27.531", "Ga 3.186 3.729 27.471", "N 1.505 0.865 29.394", "N 4.870 0.865 29.393", "N 0.005 3.674 29.650", "N 3.187 3.779 29.394", "Ga 0.005 1.796 30.180", "Ga -1.622 4.613 30.181", "In 3.188 1.837 30.210", "Ga 1.631 4.613 30.180", "N 0.005 1.729 32.107", "N -1.680 4.647 32.108", "N 3.188 1.837 32.339", "N 1.689 4.647 32.107", "Ga 1.563 0.899 32.881", "Ga 4.812 0.899 32.880", "In 0.005 3.674 32.908", "Ga 3.187 3.713 32.880", "N 1.504 0.865 34.812", "N 4.872 0.865 34.811", "N 0.005 3.675 35.044", "N 3.188 3.781 34.811", "Ga 0.005 1.799 35.579", "Ga -1.619 4.612 35.578", "In 3.188 1.837 35.608", "Ga 1.630 4.613 35.578", "N 0.006 1.730 37.514", "N -1.678 4.647 37.514", "N 3.189 1.837 37.746", "N 1.690 4.647 37.514", "Ga 1.565 0.900 38.276", "Ga 4.812 0.900 38.276", "In 0.006 3.675 38.304", "Ga 3.188 3.712 38.276", "N 1.506 0.866 40.215", "N 4.870 0.866 40.215", "N 0.006 3.675 40.448", "N 3.188 3.780 40.215", "Ga 0.006 1.798 40.971", "Ga -1.619 4.613 40.971", "In 3.188 1.837 41.008", "Ga 1.631 4.613 40.971", "N 0.006 1.728 42.912", "N -1.680 4.648 42.912", "N 3.189 1.837 43.161", "N 1.692 4.648 42.912", "Ga 1.559 0.896 43.673", "Ga 4.818 0.896 43.673", "In 0.006 3.674 43.685", "Ga 3.189 3.718 43.673", "N 1.492 0.858 45.620", "N 4.884 0.858 45.620", "N 0.005 3.675 45.829", "N 3.188 3.796 45.620", "Ga 0.005 1.812 46.376", "Ga -1.607 4.606 46.376", "In 3.188 1.837 46.346", "Ga 1.618 4.606 46.376"]}, "notes_on_the_results": {"warnings": ["The clean cell has a built-in field, so its band edges are followed to the boundary, and in r²SCAN its offsets change by 0.05 eV for each Å by which that is placed differently.", "The cell's built-in field acts on any carriers that the dopant frees, so its values depend on the layers' thickness."]}, "run_times": ["r²SCAN relaxation in our DFT code, 23 runs (144 atoms): 91 to 405 s each on 16 vCPUs (AMD EPYC, Intel Xeon).", "search of the dopant's sites with the learned potential PET-MAD (144 atoms): 262 s on 16 vCPUs (AMD EPYC).", "r²SCAN single point in our DFT code, 22 runs (4 to 144 atoms): 7 to 634 s each on 16 vCPUs (AMD EPYC, Intel Xeon).", "r²SCAN single point in our DFT code, 9 runs (144 atoms): 231 to 336 s each on 32 vCPUs (AMD EPYC).", "HSE06 single point in our DFT code, 10 runs (144 atoms): 105 to 221 s each on 32 vCPUs (AMD EPYC).", "HSE06 single point in our DFT code, 2 runs (4 to 16 atoms): 9 to 26 s each on 16 vCPUs (AMD EPYC).", "r²SCAN relaxation in our DFT code, 4 runs (432 atoms): 257 to 878 s each on 32 vCPUs (AMD EPYC).", "r²SCAN single point in our DFT code, 4 runs (432 atoms): 497 to 1,107 s each on 60 vCPUs (Intel Xeon).", "r²SCAN band edges of a bulk crystal in our DFT code, 4 runs (4 to 16 atoms): 6 to 20 s each on 16 vCPUs (AMD EPYC).", "HSE06 band edges of a bulk crystal in our DFT code, 2 runs (4 to 16 atoms): 10 to 43 s each on 16 vCPUs (AMD EPYC)."]}